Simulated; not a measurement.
{"formula": "SrIn2Se2S2", "space_group": "Cccm", "property": "spin–orbit splittings at the band edges", "method": {"name": "r²SCAN with spin–orbit coupling", "program": "dft", "known_error": "In our tests on 11 semiconductors with no atom heavier than tellurium, r²SCAN's split-off energies were typically 5% under the measured ones (in Carrier and Wei, arXiv:cond-mat/0403409), while its gaps are usually too narrow, and its spin splittings have had only one test against measurement (Sakano et al., arXiv:1205.3005)."}, "notes": ["The bands, and so the gap, were made self-consistent with spin–orbit coupling, with no atom moved.", "The crystal has an inversion, which with time reversal keeps every level twofold, so no band's spins are split.", "Coordinates of k are in the reciprocal axes of the conventional cell.", "The remaining notes are on the crystal's structure and ground state.", "The gap in r²SCAN+rVV10 is typically 20 to 30% too narrow, by our tests."], "values": {"r²SCAN_gap_without_the_coupling_eV": 2.46, "r²SCAN_gap_with_the_coupling_eV": 2.45, "valence_top_at": "near k = (0.01, 0.34, 0.01)", "conduction_bottom_at": "Γ", "valence_spin_splitting_meV": 0, "valence_spin_splitting_coefficient_α_eV_Å": 0, "conduction_spin_splitting_meV": 0, "conduction_spin_splitting_coefficient_α_eV_Å": 0}, "structure": {"cell": {"a": 6.661, "b": 10.644, "c": 10.784}, "sites": [["Sr", "4a", 0, 0, 0.25], ["In", "8l", 0.0028, 0.2769, 0], ["Se", "8k", 0.25, 0.25, 0.318], ["S", "8l", 0.2146, 0.0763, 0]], "relaxed_in": "r²SCAN+rVV10", "starting_structure": "a calculated one, made by putting other elements into a structure from the Materials Project or the Crystallography Open Database and relaxing it with the learned potential PET-OMat"}, "ground_state": {"method": "r²SCAN+rVV10", "program": "dft", "energy_above_hull_meV_per_atom": 13, "magnetic_order": "none"}, "notes_on_the_results": {"notes": ["Without the coupling, neither edge is a threefold level that lies clear of the other bands, so no split-off energy is given."]}, "run_times": {"this_property": ["r²SCAN single point, 2 runs (14 atoms): 10 s (32 k-points) and 25 s (108 k-points) on 4 vCPUs (AMD EPYC).", "r²SCAN single point with band energies (14 atoms, 32 k-points, bands at 55 k-points): 10 s on 16 vCPUs (AMD EPYC).", "r²SCAN single point with band energies (14 atoms, 32 k-points, bands at 18 k-points): 17 s on 4 vCPUs (AMD EPYC).", "r²SCAN+SOC single point with band energies (14 atoms, 32 k-points, with a search for the band edges over many further k-points): 19 s on 16 vCPUs (AMD EPYC).", "Together these used 11 vCPU-minutes."]}}